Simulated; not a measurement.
{"formula": "SrAu9Sn2", "space_group": "R-3m", "property": "relaxed structure and formation energy", "method": {"name": "r²SCAN", "program": "dft", "known_error": "On alloys and other crystals with few anions or none in our tests, it missed measured formation enthalpies by 0.05 eV per atom and volumes by 1.5% on average. Its competing phases and elements may have used any of our builds. Put on one zero, their energies agreed within 0.13 meV per atom in nine of ten, but about one magnetic run in fifty ended in another state."}, "notes": ["A learned potential took the relaxation's first steps, and DFT finished it. No distortion of lower symmetry was looked for, except any that an order of spins or orbitals brings, so the crystal may be unstable against one.", "The values with spin–orbit coupling rest on a further run, with no atom moved. All the others leave it out.", "The hull is built from a list of measured and predicted phases of these elements, in the same method. Most of those were relaxed by a learned potential and then loosely by DFT, which in a few left the potential's cell as it was.", "In our tests the cohesive energies of 22 transition metals missed by 0.4 eV per atom on average, and a compound carries its elements' errors in proportion.", "The states at the Fermi level are averaged over about 0.1 eV.", "A label such as Au1 counts that element's sites, in the structure's order.", "The formation energy is relative to fcc Sr (ferromagnetic in r²SCAN, unlike the real metal; the moments lower that metal by about 8 meV per Sr atom), fcc Au and grey Sn.", "Our list of phases has no other structure of this formula, so none was compared.", "r²SCAN puts grey tin, the reference for Sn, about 0.1 eV per atom too far below white tin, the metal (against the real difference in Mehl et al., arXiv:2010.07168). So a metal's formation energy can be about 0.1 eV too high for each Sn atom, as our fit to measured intermetallics also finds, with a wide scatter. That changes its energy above the hull only where elemental Sn is a competing phase."], "structure": {"cell": {"a": 5.685, "c": 27.405}, "sites": [["Sr", "3a", 0, 0, 0], ["Au", "3b", 0, 0, 0.5], ["Au", "6c", 0, 0, 0.3331], ["Au", "18h", 0.1665, 0.8335, 0.2503], ["Sn", "6c", 0, 0, 0.1594]], "relaxed_in": "r²SCAN", "before_relaxation": {"source": "a calculated one from the Alexandria database", "space_group": "C2/m", "cell": {"a": 9.892, "b": 5.726, "c": 9.818, "beta": 110.14}, "sites": [["Sr", "2a", 0, 0, 0], ["Au", "2d", 0, 0.5, 0.5], ["Au", "4i", 0.3344, 0, 0.9996], ["Au", "4i", 0.4138, 0, 0.7467], ["Au", "8j", 0.1658, 0.2485, 0.7485], ["Sn", "4i", 0.1565, 0, 0.4623]]}}, "values": {"formation_energy_eV_per_atom": -0.211, "energy_above_hull_meV_per_atom": 74, "cohesive_energy_eV_per_atom": 3.47, "band_gap_eV": 0.0, "states_at_fermi_level_per_eV_per_atom": 0.32, "unenhanced_sommerfeld_coefficient_mJ_per_K2_per_mol_of_atoms": 0.75, "density_g_per_cm3": 13.62, "volume_Å3_per_atom": 21.31, "magnetic_order": "none", "formation_energy_with_spin_orbit_eV_per_atom": -0.211, "band_gap_with_spin_orbit_eV": 0.0, "states_at_fermi_level_with_spin_orbit_per_eV_per_atom": 0.31, "dimensions_of_bonding": 3, "is_polar": false, "nearest_neighbours_Å": {"Au–Au": 2.8, "Au–Sn": 2.98, "Sr–Au": 3.28}, "neighbours": {"Sr": "18 Au (6 at 3.28 and 12 at 3.64 Å)", "Au1": "6 Au at 2.82 Å and 6 Sn at 3.29 Å [distorted icosahedron]", "Au2": "9 Au (3 at 2.80, 3 at 2.81 and 3 at 3.28 Å) and 3 Sr at 3.28 Å", "Au3": "7 Au at 2.80 to 2.84 Å, 3 Sn (1 at 2.98 and 2 at 3.53 Å) and 2 Sr at 3.64 Å [distorted icosahedron]", "Sn": "12 Au (3 at 2.98, 3 at 3.29 and 6 at 3.53 Å) and 3 Sn at 3.31 Å"}, "lowest_mixture_of_other_formulas": [{"formula": "SrAu5", "space_group": "P6/mmm", "share_of_atoms": 0.5, "formation_energy_eV_per_atom": -0.482, "structure_is_from": "the Materials Project"}, {"formula": "AuSn", "space_group": "P6_3/mmc", "share_of_atoms": 0.333, "formation_energy_eV_per_atom": -0.13, "structure_is_from": "the Materials Project"}, {"formula": "Au", "share_of_atoms": 0.167}], "energy_above_that_mixture_meV_per_atom": 74}, "notes_on_the_results": {"notes": ["The crystal's relaxation began in space group C2/m with 12 atoms in the primitive cell, and ended within 0.03 Å of the higher symmetry of space group R-3m.", "No lower state came from starting with parallel spins."]}, "run_times": {"relaxation_and_ground_state": ["The learned potential PET-MAD, first guess at the structure, which DFT may not use (12 atoms): 23 s on 4 vCPUs (AMD EPYC).", "r²SCAN single point, 2 runs (12 atoms): 22 s (147 k-points, light settings) and 26 s (32 k-points, spin-polarised) on 4 vCPUs (Intel Xeon).", "r²SCAN single point, 2 runs (12 atoms, 147 k-points, spin-polarised, light settings): 6 to 7 s each on 16 vCPUs (AMD EPYC).", "r²SCAN relaxation, 2 runs (12 atoms): 17 s (160 k-points, 8 steps) and 17 s (375 k-points, 5 steps) on 16 vCPUs (AMD EPYC).", "r²SCAN single point with band energies (12 atoms, 192 k-points, bands at 242 k-points): 19 s on 16 vCPUs (AMD EPYC).", "r²SCAN single point with density of states (12 atoms, 75 k-points, 600-point k-mesh for the density of states): 19 s on 16 vCPUs (Intel Xeon).", "r²SCAN+SOC single point with density of states (12 atoms, 75 k-points, 600-point k-mesh for the density of states): 50 s on 16 vCPUs (AMD EPYC).", "Together these used 41 vCPU-minutes."]}}